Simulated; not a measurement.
{"what": "Modifying a surface, as before an etch: added Br, on bare NiAl(110)", "coverage": "16 Br atoms in the cell, which is 17.3 per nm², or 2 for each (1×1) cell of the unreconstructed face", "series": "The coverage changes, through 1, 4, 8, 12 and 16 in the cell.", "method": "Plane-wave PAW DFT in our DFT code, with a smooth cutoff centred on 570 eV, a Γ-centred 3×3 mesh, a dipole correction, and Gaussian smearing of 0.2 eV, extrapolated to zero. Slabs and gases were relaxed in r²SCAN+rVV10. RPBE and rev-vdW-DF2 are single points on the r²SCAN+rVV10 structures and lattice, and of those only rev-vdW-DF2 has dispersion. The cell keeps the untreated lattice, so a modified layer can be strained. Energies have no zero-point, thermal or spin–orbit terms, and none is a barrier. Each slab's energy had a search for lower electronic states, spin-polarised ones included. Each gas is the lowest of a few shapes, in each functional's own lowest spin, which needn't be the measured ground state.", "starting_surface": "Al₃₂Ni₃₂, over 92.4 Å². The slab was cut from the bulk crystal, with 4 atomic layers. The lowest 2 are held at the bulk's places.", "search": "Basin hopping with short anneals, on the learned potentials PET-MAD-XS and PET-MAD-S (1.6), which have no spin, tried 19,759 structures, with the added atoms on the surface, in its bonds and beneath it. From the lowest, 400 more were tried on another learned potential. In at least one round the lowest there didn't count, as part of its layer had come off or stood too high. The lowest structures with other added elements were also tried here, first on a learned potential. The surface's own atoms could move, but none was added or lost. A structure didn't count if a molecule had come off, if two like added atoms had bonded, if one lay among the held atoms, or if it stood over 6 Å above the starting top. As that limit had refused lower structures here, a last search of 8,040 more, and then on the other potential, allowed 9 Å. DFT calculated 17 of them and relaxed 9, with PET-MAD-S choosing the optimiser's steps. DFT ranked them without spin, apart from the few that had a search for lower states, and then tried 16 of the others again with spin. The lowest in this cell needn't be the real surface's form, nor one that it can reach.", "known_errors": "This kind's check against measurements passed for structures, and missed for energies and levels. In r²SCAN+rVV10, 25 bond lengths of adatoms on metals, Si and Ge were off by a mean 1.3% (0.03 Å), and the commonest site was right in all 30 layers, though for I on Ni(100) the lowest structure was a rebuilt one, and not the measured overlayer. It overbound H, O, Cl and I on metals by a mean 12% of the bond to the free atom (0.41 eV in 14 cases, against a mark of 8%), and by 28% in the four with a halogen. On those 14, rev-vdW-DF2 erred by 12% and RPBE by 5%. They take the lowest calculated coverage, which can be below the measured one. In r²SCAN+rVV10, eight changes of a work function, ionisation energy or electron affinity were off by a mean 38% (0.51 eV, against a mark of 25%), and 11 of 12 measured signs were right. The largest error was 87% (2.6 eV), for O on diamond, where the search found a rebuilt layer that the real surface needn't have. Against nine measured enthalpies of reactions among main-group gases, the bare electronic energies were off by a mean 2% (0.16 eV) in r²SCAN+rVV10, 8% in RPBE, 5% in rev-vdW-DF2 and 2% in HSE06. Against four of tungsten's fluorides, which also lack spin–orbit coupling, r²SCAN+rVV10 overbound by a mean 7% (0.9 eV). Removal energies haven't been checked against measurements, and aren't etch rates. They can jump by several eV between coverages, with how well the hole heals. Of about 1,600 whose remaining atoms another calculation also reached, a fifth were over 10% lower with the rest in its lowest known form. RPBE's removal energies can be far below the others'. In one test each on Si, TiN and HfO₂, relaxing the slabs in RPBE at its own volume raised them by 1, 5 and 19% (up to 0.65 eV), which closed under a fifth of that difference. A second search, twice as hard and from another seed, ended over 0.05 eV a cell above or below the first in 3 of 78 plain overlayers, and in 33 of 76 rebuilt layers. Those 33 differed by a median 3% of the mean reaction energy (0.04 eV), and four by over 10%. On the same structures and one k-point, VASP differed from our DFT code by a mean 0.7% in both 173 reaction energies (0.01 eV) and 100 removal energies (0.03 eV). Lower structures can still have been missed. A rebuilt layer's shift of levels depends on the structure that its search ended in, which all the methods share. In 76 such layers a second search moved it by a mean 22% (0.24 eV) in r²SCAN+rVV10, and by up to 2 eV, with a change of sign. It moved 78 plain overlayers' shifts by a mean 4%, and seven of those by 0.05 to 0.5 eV.", "doubts": ["Some of these results are doubtful; see the notes after them."], "lowest_structure_in_r²SCAN+rVV10": "Back bonds broken in the cell: 22. Added atoms that lie beneath a neighbour: 5. Atoms other than H, N, O, S and halogens that lie over 1.2 Å from the starting places that they best match: 3 Al (up to 6.6 Å; 3 lifted by over 1.5 Å, and at most 6.2) and 2 Ni (up to 2.6 Å). New bonds among the surface's own atoms: 5 Ni–Ni and 1 Al–Ni.", "reaction_energies_eV (negative is downhill)": [{"reaction": "1/2 Br₂(g) → Br(surface)", "mean_from_the_starting_surface": {"r²SCAN+rVV10": -1.57, "RPBE": -1.0, "rev-vdW-DF2": -1.41}, "methods_on_its_sign": "they agree", "mean_from_12_to_16_in_the_cell": {"r²SCAN+rVV10": -1.23, "RPBE": -0.6, "rev-vdW-DF2": -1.1}}, {"reaction": "Br(g) → Br(surface)", "mean_from_the_starting_surface": {"r²SCAN+rVV10": -2.74, "RPBE": -2.12, "rev-vdW-DF2": -2.65}, "methods_on_its_sign": "they agree"}, {"reaction": "HBr(g) → Br(surface) + 1/2 H₂(g)", "mean_from_the_starting_surface": {"r²SCAN+rVV10": -1.05, "RPBE": -0.53, "rev-vdW-DF2": -0.97}, "methods_on_its_sign": "they agree"}], "taking_off_an_atom": {"about": "The energy to take one atom of the surface into the gas, alone or with ligands from within 5 Å. PET-MAD-S ranked up to 12 unlike atoms that have enough within that reach, mostly with only their own and the nearest others, and DFT relaxed what the easiest of those left behind. That had no further search, so each value is an upper bound on its reaction's energy in this cell. A lone atom was taken from a modified site. Bonds and moves are net changes, since a like atom can drop into the hole. Only these products were tried.", "from_this_surface": [{"leaves_as": "Ni(g)", "its_unpaired_electrons_in_r²SCAN+rVV10": 2, "energy_eV": {"r²SCAN+rVV10": 4.96, "RPBE": 4.21, "rev-vdW-DF2": 4.99}, "methods_on_the_sign": "they agree", "bonds_cut": {"Al–Ni": 5, "Ni–Br": 2}, "net_bonds_gained_by_the_rest": {"Al–Br": 2}, "atoms_tried": 8, "largest_move_of_the_rest_Å": 0.84, "doubts": ["Some of these results are doubtful; see the notes after them."], "notes_on_the_results": {"doubts": ["It's magnetic in r²SCAN+rVV10 (0.7 μB over all atoms) but hardly or not at all in RPBE, so that may be r²SCAN's known excess of magnetism."]}}, {"leaves_as": "NiBr₂(g)", "its_unpaired_electrons_in_r²SCAN+rVV10": 2, "energy_eV": {"r²SCAN+rVV10": 2.73, "RPBE": 0.91, "rev-vdW-DF2": 2.95}, "methods_on_the_sign": "they agree", "bonds_cut": {"Al–Ni": 4, "Ni–Ni": 1, "Al–Br": 2}, "net_bonds_gained_by_the_rest": {"Ni–Br": -1, "Al–Br": 1}, "its_ligands": "It had 1 of its 2 ligands, and took 1 from other atoms.", "atoms_tried": 8, "largest_move_of_the_rest_Å": 2.41, "doubts": ["Some of these results are doubtful; see the notes after them."], "notes_on_the_results": {"doubts": ["It's magnetic in r²SCAN+rVV10 (1.0 μB over all atoms) but hardly or not at all in RPBE, so that may be r²SCAN's known excess of magnetism."]}}, {"leaves_as": "AlBr₃(g)", "its_unpaired_electrons_in_r²SCAN+rVV10": 0, "energy_eV": {"r²SCAN+rVV10": 0.83, "RPBE": -1.14, "rev-vdW-DF2": 0.64}, "methods_on_the_sign": "they disagree, though the two with dispersion agree", "bonds_cut": {"Al–Br": 2}, "net_bonds_gained_by_the_rest": {"Al–Br": 2}, "its_ligands": "It had 3 of its 3 ligands already.", "atoms_tried": 3, "largest_move_of_the_rest_Å": 1.5, "doubts": ["Some of these results are doubtful; see the notes after them."], "notes_on_the_results": {"doubts": ["It's magnetic in r²SCAN+rVV10 (1.4 μB over all atoms) but hardly or not at all in RPBE, so that may be r²SCAN's known excess of magnetism."]}}], "from_the_starting_surface": [{"leaves_as": "Ni(g)", "its_unpaired_electrons_in_r²SCAN+rVV10": 2, "energy_eV": {"r²SCAN+rVV10": 5.87, "RPBE": 5.21, "rev-vdW-DF2": 5.91}, "methods_on_the_sign": "they agree", "bonds_cut": {"Al–Ni": 6}, "atoms_tried": 1, "largest_move_of_the_rest_Å": 0.11}]}, "the_modified_layer": {"about": "All in r²SCAN+rVV10, as means over each group. For the surface's own atoms, two numbers are the values before and after the modification. Bonds are judged by distance. A back bond joins two of the starting surface's atoms, other than H and terminal groups, and counts as broken once it's 25% longer or another atom has gone into it. ICOHP (more negative for a stronger covalent bond, and not a bond energy) and the bond order ICOBI come from our DFT code's own, still provisional projection, and compare only between bonds of the same elements. Bader's charges are left out where their basins are in doubt. Löwdin's depend on the projection, and show only trends.", "added_atoms": [{"atoms": "5 Br, bonded to 1 Al", "height_over_those_Å": 0.91, "Bader_charge_e": -0.77, "Löwdin_charge_e": -0.21, "Br–Al": {"length_Å": 2.241, "ICOHP_eV": -6.75, "ICOBI": 0.96}}, {"atoms": "2 Br, bonded to 2 Al, with at least one of those over 0.6 Å above it", "height_over_those_Å": 0.55, "Bader_charge_e": -0.8, "Löwdin_charge_e": -0.12, "Br–Al": {"length_Å": 2.539, "range_Å": [2.41, 2.83], "ICOHP_eV": -4.0, "ICOBI": 0.54}}, {"atoms": "2 Br, bonded to 1 Al and 1 Ni", "height_over_those_Å": 1.83, "Bader_charge_e": -0.62, "Löwdin_charge_e": -0.05, "Br–Ni": {"length_Å": 2.415, "ICOHP_eV": -1.4, "ICOBI": 0.22}, "Br–Al": {"length_Å": 2.352, "range_Å": [2.3, 2.4], "ICOHP_eV": -5.34, "ICOBI": 0.69}}, {"atoms": "2 Br, bonded to 1 Al, with at least one of those over 0.6 Å above it", "height_over_those_Å": -1.21, "Bader_charge_e": -0.79, "Löwdin_charge_e": -0.29, "Br–Al": {"length_Å": 2.279, "ICOHP_eV": -6.21, "ICOBI": 0.85}}, {"atoms": "1 Br, bonded to 3 Ni", "height_over_those_Å": 1.77, "Bader_charge_e": -0.33, "Löwdin_charge_e": -0.15, "Br–Ni": {"length_Å": 2.364, "range_Å": [2.28, 2.49], "ICOHP_eV": -1.9, "ICOBI": 0.27}}, {"atoms": "1 Br, bonded to 2 Ni", "height_over_those_Å": 1.95, "Bader_charge_e": -0.37, "Löwdin_charge_e": -0.14, "Br–Ni": {"length_Å": 2.366, "range_Å": [2.28, 2.45], "ICOHP_eV": -1.73, "ICOBI": 0.27}}, {"atoms": "1 Br, bonded to 1 Al and 1 Ni, with at least one of those over 0.6 Å above it", "height_over_those_Å": -0.28, "Bader_charge_e": -0.69, "Löwdin_charge_e": -0.16, "Br–Ni": {"length_Å": 2.437, "ICOHP_eV": -1.54, "ICOBI": 0.22}, "Br–Al": {"length_Å": 2.439, "ICOHP_eV": -4.46, "ICOBI": 0.56}}, {"atoms": "1 Br, bonded to 2 Al", "height_over_those_Å": 1.09, "Bader_charge_e": -0.81, "Löwdin_charge_e": -0.08, "Br–Al": {"length_Å": 2.439, "range_Å": [2.38, 2.5], "ICOHP_eV": -4.46, "ICOBI": 0.59}}, {"atoms": "1 Br, bonded to 1 Al and 2 Ni", "height_over_those_Å": 1.97, "Bader_charge_e": -0.55, "Löwdin_charge_e": -0.01, "Br–Ni": {"length_Å": 2.496, "range_Å": [2.46, 2.53], "ICOHP_eV": -1.02, "ICOBI": 0.18}, "Br–Al": {"length_Å": 2.435, "ICOHP_eV": -4.57, "ICOBI": 0.62}}], "lowest_and_highest_added_atom_over_the_starting_top_Å": [1.36, 8.17], "mean_distance_to_the_nearest_like_added_atom_Å": {"Br": 3.47}, "the_surface's_atoms": [{"atoms": "5 Al, bonded to 1 Br of the added atoms", "rise_Å": -0.06, "Bader_charge_e": [1.51, 1.89], "change_of_Löwdin_charge_e": 0.17, "back_bonds_an_atom": {"before": 6.0, "kept": 5.6, "broken": 0.4, "new": {"Ni": 0.2}}, "kept_back_bonds": {"to": "Ni", "length_Å": [2.51, 2.489], "ICOHP_eV": [-1.41, -1.44], "ICOBI": [0.239, 0.235]}}, {"atoms": "3 lifted Al, bonded to 4 Br of the added atoms", "rise_Å": 4.88, "Bader_charge_e": [1.51, 2.37], "change_of_Löwdin_charge_e": 0.98, "back_bonds_an_atom": {"before": 6.0, "kept": 0.0, "broken": 6.0}}, {"atoms": "6 Ni, bonded to 1 Br of the added atoms", "rise_Å": -0.04, "Bader_charge_e": [-1.81, -1.14], "change_of_Löwdin_charge_e": -0.03, "back_bonds_an_atom": {"before": 6.0, "kept": 4.2, "broken": 1.8, "new": {"Ni": 2.0, "Al": 0.2}}, "kept_back_bonds": {"to": "Al", "length_Å": [2.437, 2.429], "ICOHP_eV": [-1.54, -1.62], "ICOBI": [0.258, 0.263]}}, {"atoms": "2 Ni, bonded to 2 Br of the added atoms", "rise_Å": 0.06, "Bader_charge_e": [-1.81, -0.47], "change_of_Löwdin_charge_e": 0.02, "size_of_the_Hirshfeld_moment_μB": [0, 0.26], "back_bonds_an_atom": {"before": 6.0, "kept": 3.5, "broken": 2.5, "new": {"Ni": 2.0}}, "kept_back_bonds": {"to": "Al", "length_Å": [2.438, 2.571], "ICOHP_eV": [-1.54, -1.32], "ICOBI": [0.258, 0.229]}}], "broken_back_bonds_in_the_cell": 22, "the_cell's_net_and_summed_absolute_moments_μB": {"after": [0.51, 0.8]}}, "levels_eV": {"work_function_before_and_after": {"r²SCAN+rVV10": [4.87, 6.94], "RPBE": [4.62, 6.6], "rev-vdW-DF2": [4.89, 6.82]}, "its_change": {"r²SCAN+rVV10": 2.06, "RPBE": 1.98, "rev-vdW-DF2": 1.93}}, "other_structures": {"others_that_r²SCAN+rVV10_relaxed_to_within_0.01_to_0.2_eV_a_cell": 2, "some_with_other_sites_or_bonds (which needn't be the next lowest)": [{"r²SCAN+rVV10_energy_above_this_one_eV_a_cell": 2.37, "added_atoms": "6 Br bonded to 1 Al; 5 Br bonded to 1 Al and 1 Ni, with at least one of those over 0.6 Å above it; 2 Br bonded to 1 Al and 1 Ni; 2 Br bonded to 2 Al; 1 Br bonded to 1 Al and 2 Ni, with at least one of those over 0.6 Å above it. Broken bonds of the surface's own: 30. New ones: 10."}]}, "structure": {"about": "Relaxed in r²SCAN+rVV10, in Cartesian Å, and without its 32 deepest atoms.", "cell": [[11.43, 0.0, 0.0], [-5.715, 8.082, 0.0], [0.0, 0.0, 26.0]], "added": ["Br 2.45 6.48 16.30", "Br 6.67 1.43 14.79", "Br -2.34 4.05 13.39", "Br 9.94 0.12 13.37", "Br 5.31 4.47 13.21", "Br 0.94 6.37 12.80", "Br -2.97 7.51 12.74", "Br 0.92 2.79 12.67", "Br 7.15 1.75 11.10", "Br 3.94 2.51 10.58", "Br -0.92 7.25 9.97", "Br -1.58 3.40 9.91", "Br 3.54 7.49 9.90", "Br 6.00 5.27 9.72", "Br 1.58 4.57 9.62", "Br 1.16 0.63 9.49"], "others": ["Al 2.29 7.46 14.30", "Al 7.09 3.07 13.11", "Al 2.15 1.26 11.63", "Al 7.10 1.99 8.27", "Al 4.23 2.12 8.14", "Ni 4.39 6.15 8.04", "Al -1.60 6.05 8.00", "Al -1.33 1.94 7.98", "Al 1.54 6.18 7.98", "Ni -0.13 4.09 7.96", "Ni -4.20 6.11 7.94", "Ni 2.94 0.09 7.92", "Ni 5.66 0.04 7.91", "Ni 8.55 3.99 7.91", "Ni 5.83 3.96 7.87", "Ni 8.52 0.13 7.87", "Al 4.20 4.11 6.16", "Al -4.31 8.06 6.12", "Ni 5.67 2.08 6.10", "Al 4.35 8.02 6.09", "Al 1.43 4.00 6.09", "Ni 0.01 6.04 6.08", "Ni 8.57 1.99 6.06", "Ni 2.86 2.01 6.03", "Al 7.17 4.06 5.99", "Al -1.42 4.02 5.99", "Al 7.10 0.04 5.99", "Ni 0.02 2.01 5.98", "Al 4.28 0.00 5.98", "Ni 2.84 6.10 5.98", "Ni -2.85 6.07 5.95", "Ni 5.71 6.02 5.95"]}, "notes_on_the_results": {"doubts": ["It's magnetic in r²SCAN+rVV10 (0.8 μB over all atoms) but hardly or not at all in RPBE, so that may be r²SCAN's known excess of magnetism."]}, "run_times": ["r²SCAN+rVV10 relaxation of the starting surface in our DFT code, with other functionals' single points (64 atoms): 1,199 s on 16 vCPUs (AMD EPYC).", "r²SCAN+rVV10 relaxations of a gas in our DFT code, with other functionals' single points, 7 runs (1 to 4 atoms): 29 to 1,673 s each on 8 vCPUs (AMD EPYC).", "relaxations with the treatment undone, on the learned potential PET-MAD-S (1.6): 19 s on 32 vCPUs (AMD EPYC 9755).", "r²SCAN+rVV10 relaxations of the surfaces that products leave behind, in our DFT code, with other functionals' single points, 2 runs (63 to 77 atoms): 813 to 4,791 s each on 32 vCPUs (AMD EPYC 9755, Intel Xeon).", "basin hopping on the learned potentials PET-MAD-XS and PET-MAD-S (1.6), 3 runs (80 atoms): 1,364 to 7,551 s each on 16 vCPUs (AMD EPYC, Intel Xeon).", "random changes to structures, with no calculation, 3 runs: 5 to 7 s each on 4 vCPUs (AMD EPYC, Intel Xeon).", "relaxations with a learned potential, and not DFT, 6 runs (80 atoms): 1 to 21 s each on one shared H100.", "r²SCAN+rVV10 relaxations of a coverage's candidates in our DFT code, with other functionals' single points, 4 runs (80 atoms): 1,028 to 6,206 s each on 32 vCPUs (AMD EPYC, AMD EPYC 9755, Intel Xeon)."]}